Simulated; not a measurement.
{"formula": "InAlTe3", "space_group": "Cc", "property": "point defect", "of": {"defect": "Si on Al's site"}, "method": {"name": "r²SCAN+rVV10 supercell at one k-point, searched from several starting structures in PBEsol, corrected for its size, and set against HSE06's band edges", "program": "VASP 6.6.1, with our DFT code for the band edges and the permittivity, and pydefect 0.10.1 for the correction"}, "notes": ["Charges from +1 to −1 were calculated, in a supercell of 50 atoms whose images lie 11.8 Å apart. There, at one mean-value k-point, away from Γ, VASP relaxed eleven defect structures with PBEsol, and then, with r²SCAN+rVV10, the best at each charge that the defect held. A relaxation stops, often at its first step in the second functional, once it is predicted to gain under 4 meV more in the first or 8 meV in the second, and that gain is counted. One that runs out of steps may have up to 50 meV left. The size correction (after Kumagai and Oba) uses a static permittivity of 10.4 to 13.3 by axis.", "The remaining notes are on the crystal's structure and ground state.", "The gap in r²SCAN+rVV10 is typically 20 to 30% too narrow, by our tests.", "With spin–orbit coupling a gap in r²SCAN+rVV10 is usually too narrow, so it needn't be nearer the real one than the gap without."], "caution": "Some of these results are doubtful; see the notes after them.", "values": {"host_band_gap_eV": 1.6, "stable_charges": [1, 0, -1], "transition_levels": [{"charges": "+1/0", "above_valence_band_eV": 1.17, "below_conduction_band_eV": 0.44}, {"charges": "0/-1", "above_valence_band_eV": 1.24, "below_conduction_band_eV": 0.36}], "formation_energy_with_fermi_level_at_valence_band_top_eV": {"+1": 0.17, "0": 1.33, "-1": 2.58}, "formation_energy_with_fermi_level_in_mid_gap_eV": 0.97, "growth_for_these_energies": {"favours_the_defect": "most", "chemical_potentials_from_elements_at_0_K_eV": {"Si": 0.0, "Al": -0.88}, "in_equilibrium_with": ["solid InSiTe₃ from the Materials Project"]}, "unpaired_electrons": {"+1": 0, "0": 1, "-1": 0}, "capture_of_a_carrier": {"charge_before": 0, "captures": "hole", "zero_phonon_line_eV": 1.16, "relaxation_energy_eV": 0.41, "mean_phonon_energy_meV": 15, "huang_rhys_factor": 28.1, "classical_barrier_to_nonradiative_capture_eV": 0.34, "emission_peak_if_radiative_eV": 0.75, "emission_width_at_300_K_eV": 0.35}}, "structure": {"cell": {"a": 7.405, "b": 13.027, "c": 7.349, "beta": 106.73}, "sites": [["In", "4a", 0, 0.2481, 0], ["Al", "4a", 0.0296, 0.4167, 0.5079], ["Te", "4a", 0.3629, 0.0712, 0.6335], ["Te", "4a", 0.3873, 0.4259, 0.6466], ["Te", "4a", 0.4001, 0.2603, 0.0996]], "relaxed_in": "r²SCAN+rVV10", "starting_structure": "a calculated one, made by putting other elements into a structure from the Materials Project or the Crystallography Open Database and relaxing it with the learned potential PET-OMat"}, "ground_state": {"method": "r²SCAN+rVV10", "program": "our DFT code", "energy_above_hull_meV_per_atom": 0, "magnetic_order": "none"}, "notes_on_the_results": {"notes": ["Aligned by the mean electrostatic potential, HSE06's valence-band top lies 0.24 eV below r²SCAN+rVV10's, and its conduction-band bottom 0.17 eV above r²SCAN+rVV10's, whose gap is 1.20 eV with the supercell's settings. These values leave out spin–orbit coupling, which narrows the ground state's gap by 0.14 eV. Unless it is said below, a deep level stays put while those edges move, so its depth changes by that edge's shift.", "At a charge of +1, it has 4 Te at 2.47 to 2.60 Å, where Al had 4 Te at 2.55 to 2.68 Å. At a charge of 0, with one unpaired electron and 58% of the atoms' spin on one Si and two Te, it has 4 Te at 2.51 to 2.70 Å, where Al had 4 Te at 2.55 to 2.68 Å. At a charge of −1, it has 4 Te at 2.55 to 2.78 Å, where Al had 4 Te at 2.55 to 2.68 Å, and lies 0.3 Å off the site, and two Te have formed a bond of 3.19 Å.", "At a charge of 0 the defect can capture a hole from the valence-band top, which frees 1.16 eV. The atoms then move, by 6.5 amu^½ Å in mass-weighted distance, and give 0.41 eV to phonons, so the emission peaks at 0.75 eV. Of that relaxation, 0.04 eV is the correction for the cell's size, mostly for the ions' polarisation beyond it. The motion and its forces are only those within the cell. By the forces that set off that motion, the phonons' mean energy is 15 meV, and so the Huang–Rhys factor is 28. That makes the band 0.18 eV wide at half its height in the cold, and 0.35 eV at 300 K. The two states' parabolas cross 0.34 eV up, which is the classical barrier to capture without light. Any error in HSE06's gap passes into these energies. Stiff modes rule the phonons' mean energy, so the Huang–Rhys factor is a lower bound. In our tests in GaN, this method's emission peaks were 0.15 to 0.9 eV too low.", "The charge 0 is stable by only 0.04 eV, which is within this method's error, so it may not be stable at all. Only the nearest neighbours are listed, so longer bonds may be left out."], "on_the_method": {"known_error": "Twenty donors' levels were 0.15 eV from measured ones on average, but the seven deeper than 0.1 eV were 0.4 off and the worst 1.4; formation energies were 0.5 eV off for Schottky and Frenkel pairs, nearly all in halides, and a like calculation of neutral oxygen vacancies was 0.8 eV off."}}, "run_times": {"this_property": ["Our DFT code, r²SCAN single point, 2 runs (10 atoms): 8 s (3×3×3 k-mesh) and 29 s (5×5×5 k-mesh) on 4 vCPUs (Intel Xeon 6975P-C).", "Our DFT code, r²SCAN single point with band energies, 2 runs (10 atoms, 3×3×3 k-mesh): 10 s (bands at 26 k-points) and 93 s (bands at 79 k-points) on 4 vCPUs (AMD EPYC).", "Our DFT code, r²SCAN single point with band energies (10 atoms, 3×3×3 k-mesh, bands at 17 k-points): 6 s on 16 vCPUs (Intel Xeon).", "Our DFT code, HSE06 single point with band energies (10 atoms, 45 k-points, bands at 4 k-points): 2.6 min on 16 vCPUs (AMD EPYC).", "Our DFT code, r²SCAN single point with band energies (10 atoms, 4×4×4 k-mesh, bands at 4 k-points): 19 s on 4 vCPUs (AMD EPYC).", "Our DFT code, r²SCAN DFPT Γ-point phonons, permittivity and Born charges with their ground state (10 atoms, 45 k-points, 5×5×5 k-mesh for the density and further k-points of its own for the field's response): 2.6 min on 16 vCPUs (AMD EPYC).", "pydefect, finite-size charge corrections, 19 runs: 2 to 4 s each on 4 vCPUs (AMD EPYC), summing to 58 s.", "Its runs, timed or not, include those on the perfect crystal, and any on an element, but not those behind its hull of competing phases."]}}